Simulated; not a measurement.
{"what": "The passage of one Ni atom through monolayer h-BN with a single B vacancy, at 4% biaxial tension.", "series": ["Metals through monolayer h-BN with a single B vacancy, at 4% biaxial tension (the metal changes)", "Ni through monolayer h-BN with a single B vacancy, under biaxial tension (the strain changes)"], "method": "Plane-wave PAW DFT in our DFT code, with a smooth cutoff about 510 eV, Gaussian smearing of 0.01 eV, a dipole correction and a search for lower electronic states at each minimum and top. Structures, and every value that names no other method, are from r²SCAN+rVV10 on Γ alone, at its own lattice constant. The values of HSE06+rVV10, rev-vdW-DF2, RPBE are single points at those structures, and not their own minima or saddles. HSE06's rVV10 has our DFT code's own fitted damping. RPBE has no dispersion. The periodic cell is neutral, with one guest, and the sheet free-standing, with no substrate, metal film or field. Energies are static, with no zero-point or thermal terms, and with collinear spin and no spin–orbit coupling.", "search": "The learned potential PET-MAD-S 1.6 proposed the structures: it dropped the atom on up to ten spots of each face (or of one, where they're alike) and put it at 16 random places in the sheet, all within 2.3 Å of the defect's middle, and relaxed 1 way through, of which 1 had its minima relaxed in DFT. The minima and tops given here were then relaxed in r²SCAN+rVV10, with every atom free and the cell fixed, the tops by a climbing elastic band. The atom was also dropped into the widest channel in r²SCAN+rVV10 itself. The path is the lowest over all those hops, which may be joined through copies by symmetry. Hops that looked far lower than the highest weren't climbed. No path was tried on which the atom stays behind in place of one of the sheet's, so a lower route may exist.", "lab_check": "The barriers are unchecked, as we found no measured one for a metal's passage through a known opening. Against related measurements, mostly on supported sheets or bulk crystals, r²SCAN+rVV10 missed two of our marks. Taking a top under the free atom's energy plus 0.3 eV as passable, it gave 4 of 5 reported outcomes (3 of them inferred with DFT's help), but not the only one that was blocked, Au at bilayer silica. For K on graphene it gave a binding 46% (0.46 eV) stronger, and a height just over 7% lower, than those on graphite, against marks of 25% and 7%. It met our marks on 6 bond lengths in graphene's holes (1.2% off on average; 4 are EXAFS fits of N-doped carbon powders) and on adatoms' sites and magnetism (5 of 6 right, but not Co's site).", "known_errors": "The search can miss a lower path or minimum. A second one, with other random starts and twice the effort, moved 5 of 58 random cases' barriers by over 0.1 eV: one down by 0.4 eV (53%), and four up by 8 to 14%. Another learned potential led DFT to a barrier over 0.1 eV lower in 2 of 27 (by 4 to 5%), and to such a deeper minimum in 1 of 28 (by 7% of its binding). Cells about twice as large moved 10 barriers by 0.05 eV on average (1.5% of their mean, but 45% of the smallest), and their binding energies by up to 7%, though the cases that depend most on the k-mesh weren't among them. In 4 cases VASP, on the same structures, differed by up to 0.02 eV in the barrier (at most 8%) and up to 0.13 eV in the binding energy (29% of that one).", "definitions": "A minimum counts if the guest has pulled none of the sheet's atoms from its place and lies within 3.1 Å of the defect's axis, or else only where no other was found. A landing is the lowest such one that an atom dropped from that side relaxed into, which can lie within the sheet, or at which the proposed paths stopped at over 0.5 Å from the middle on that side, if the way from there has the same top. A barrier is the path's top over that landing, so it leaves out the energy to get away again afterwards. The binding energy is the free atom's and the empty sheet's, less that of the deepest minimum that counts, which needn't lie on the path. A height is over the sheet's middle plane, as that lies about the atom. The solid metal is fcc Ni.", "empty_sheet": {"cell": "N36B35", "unstrained_lattice_constant_A": 2.499, "faces_are_alike": true, "widest_straight_channel_radius_to_the_nuclei_A": 1.78, "buckling_A": 0.0, "cell_moment_muB": {"r²SCAN+rVV10": 1.0, "HSE06+rVV10": 1.0, "rev-vdW-DF2": 1.0, "RPBE": 1.0}, "highest_filled_and_lowest_empty_level_from_the_upper_vacuum_eV": {"r²SCAN+rVV10": [-6.18, -4.76], "HSE06+rVV10": [-6.73, -4.4]}, "about": "This is the lowest form that was found from starts near the plain cut. One whose atoms have hopped to other sites could be lower.", "largest_move_as_the_opening_relaxed_A": 0.3}, "free_atom_moment_muB": {"r²SCAN+rVV10": 2.0, "HSE06+rVV10": 2.0, "rev-vdW-DF2": 2.0, "RPBE": 2.0}, "outcome": "In r²SCAN+rVV10 the cell's moment is 1 μB at the upper landing and 3 at the top, so the barrier assumes that the spin changes freely on the way. In r²SCAN+rVV10 the opening holds the atom 7.2 eV more tightly than the perfect sheet does, so getting away costs more than passing.", "energies": {"barrier_from_above_eV": {"r²SCAN+rVV10": 0.29, "HSE06+rVV10": 0.16, "rev-vdW-DF2": 0.45, "RPBE": 0.5}, "binding_energy_eV": {"r²SCAN+rVV10": 8.13, "HSE06+rVV10": 7.6, "rev-vdW-DF2": 8.25, "RPBE": 7.32}, "top_over_the_free_atom_eV": {"r²SCAN+rVV10": -7.84, "HSE06+rVV10": -7.44, "rev-vdW-DF2": -7.8, "RPBE": -6.82}, "deepest_minimum_over_the_solid_metal_eV": {"r²SCAN+rVV10": -3.28}, "top_over_the_solid_metal_eV": {"r²SCAN+rVV10": -2.99}, "deepest_minimum_over_an_adatom_on_the_perfect_sheet_eV": {"r²SCAN+rVV10": -7.17, "HSE06+rVV10": -7.15, "rev-vdW-DF2": -6.86, "RPBE": -6.6}, "top_over_an_adatom_on_the_perfect_sheet_eV": {"r²SCAN+rVV10": -6.88, "HSE06+rVV10": -6.99, "rev-vdW-DF2": -6.41, "RPBE": -6.1}}, "agreement": {"barrier_from_above": "The 4 functionals span 0.34 eV (117% of r²SCAN+rVV10's value), and agree on the sign.", "binding_energy": "The 4 functionals span 0.93 eV (11% of r²SCAN+rVV10's value), and agree on the sign.", "top_over_the_free_atom": "The 4 functionals span 1.02 eV (13% of r²SCAN+rVV10's value), and agree on the sign."}, "landing_from_above": {"height_A": 0.58, "nearest_neighbours_A": {"N": [1.79, 1.79, 1.79]}, "guest_hirshfeld_moment_muB": 0.76, "guest_bader_charge_e": 1.07, "largest_move_of_a_sheet_atom_A": 0.17, "cell_moment_muB": {"r²SCAN+rVV10": 1.0, "HSE06+rVV10": 1.0, "rev-vdW-DF2": 1.0, "RPBE": 1.0}, "highest_filled_and_lowest_empty_level_from_the_upper_vacuum_eV": {"r²SCAN+rVV10": [-5.7, -5.01], "HSE06+rVV10": [-6.51, -4.74]}}, "top_of_the_path": {"height_A": 0.0, "nearest_neighbours_A": {"N": [1.75, 1.79, 1.79]}, "guest_hirshfeld_moment_muB": 1.81, "guest_bader_charge_e": 1.15, "largest_move_of_a_sheet_atom_A": 0.06, "cell_moment_muB": {"r²SCAN+rVV10": 3.0, "HSE06+rVV10": 3.0, "rev-vdW-DF2": 3.0, "RPBE": 3.0}, "highest_filled_and_lowest_empty_level_from_the_upper_vacuum_eV": {"r²SCAN+rVV10": [-5.73, -4.9], "HSE06+rVV10": [-6.55, -4.32]}, "energy_of_bending_the_sheet_alone_eV": 0.3}, "path": {"about": "From above to below, in r²SCAN+rVV10. Energies count from the landing from above, and the images' include the smearing's entropy.", "steps": [{"minimum_eV": 0.0, "height_A": 0.58, "nearest_neighbours_A": {"N": [1.79, 1.79, 1.79]}}, {"hop": "climbed", "top_eV": 0.29, "images_height_A": [0.58, 0.41, 0.0, -0.4, -0.58], "images_eV": [0.0, 0.09, 0.29, 0.11, 0.0], "images_cell_moment_muB": [1.0, 1.0, 3.0, 1.0, 1.0]}, {"minimum_eV": 0.0, "height_A": -0.58, "nearest_neighbours_A": {"N": [1.79, 1.79, 1.79]}}], "crosses_this_far_from_the_axis_A": 0.0}, "structures": {"about": "Cartesian positions in Å, from r²SCAN+rVV10, of the guest and of 24 of the sheet's atoms about its way.", "cell": [[15.596, 0.0, 0.0], [-7.798, 13.507, 0.0], [0.0, 0.0, 14.0]], "empty": ["N 1.55 -0.91 0.00", "B -1.35 2.31 0.00", "N -0.01 1.80 0.00", "N -1.32 3.81 0.00", "B 1.33 -2.32 0.00", "N 2.64 -3.05 0.00", "B 2.66 0.01 0.00", "N 3.95 -0.76 0.00", "B 1.34 2.30 0.00", "N 2.62 1.51 0.00", "B 0.00 4.53 0.00", "N 1.31 3.80 0.00", "B 3.93 -2.27 0.00", "B 3.91 2.26 0.00", "N -3.95 -0.76 0.00", "B -3.92 -2.26 0.00", "N -2.63 -3.04 0.00", "B -2.66 0.02 0.00", "N -1.54 -0.89 0.00", "B -3.92 2.26 0.00", "N -2.62 1.52 0.00", "B 0.00 -4.52 0.00", "B -1.32 -2.31 0.00", "N 0.00 -3.03 0.00"], "landing_from_above": ["Ni -0.04 0.03 0.64", "N 1.44 -0.83 0.10", "B -1.30 2.32 0.04", "N 0.05 1.74 0.12", "N -1.30 3.81 -0.01", "B 1.31 -2.30 0.03", "N 2.62 -3.03 0.00", "B 2.65 0.01 0.03", "N 3.93 -0.75 0.00", "B 1.34 2.35 0.03", "N 2.62 1.53 0.02", "B 0.01 4.55 -0.01", "N 1.33 3.83 -0.01", "B 3.91 -2.26 -0.01", "B 3.92 2.27 0.00", "N -3.95 -0.77 0.00", "B -3.93 -2.28 -0.01", "N -2.65 -3.07 -0.01", "B -2.66 -0.04 0.04", "N -1.48 -0.91 0.12", "B -3.89 2.25 0.01", "N -2.59 1.49 0.03", "B 0.00 -4.53 0.00", "B -1.37 -2.34 0.03", "N -0.01 -3.03 0.02"], "top_of_the_path": ["Ni 0.00 0.03 0.00", "N 1.53 -0.89 0.00", "B -1.35 2.35 0.00", "N 0.00 1.78 0.00", "N -1.33 3.83 0.00", "B 1.36 -2.33 0.00", "N 2.65 -3.06 0.00", "B 2.69 -0.03 0.00", "N 3.97 -0.77 0.00", "B 1.35 2.36 0.00", "N 2.62 1.51 0.00", "B 0.00 4.55 0.00", "N 1.33 3.83 0.00", "B 3.94 -2.28 0.00", "B 3.91 2.26 0.00", "N -3.97 -0.77 0.00", "B -3.94 -2.28 0.00", "N -2.65 -3.06 0.00", "B -2.69 -0.03 0.00", "N -1.53 -0.89 0.00", "B -3.91 2.26 0.00", "N -2.62 1.51 0.00", "B 0.00 -4.52 0.00", "B -1.36 -2.33 0.00", "N 0.00 -3.03 0.00"]}, "run_times": ["relaxation with r²SCAN+rVV10 in our DFT code (2 atoms): 4 s on 8 vCPUs (AMD EPYC).", "starting structures, relaxed by the learned potential PET-MAD-S 1.6 (71 atoms): 55 s on 4 vCPUs (AMD EPYC).", "r²SCAN+rVV10 relaxations in our DFT code, with searches for lower electronic states, 17 runs (71 to 72 atoms): 95 to 316 s each on 16 vCPUs (AMD EPYC, Intel Xeon 6975P-C).", "a search for resting places and paths, by the learned potential PET-MAD-S 1.6 (72 atoms): 101 s on 8 vCPUs (Intel Xeon).", "r²SCAN+rVV10 climbing elastic band in our DFT code, with a search for lower electronic states at its top, 2 runs (72 atoms): 762 to 954 s each on 16 vCPUs (AMD EPYC).", "single points in our DFT code, with searches for lower electronic states, by r²SCAN+rVV10, rev-vdW-DF2, RPBE, 4 runs (1 to 72 atoms): 134 to 210 s each on 16 vCPUs (AMD EPYC).", "HSE06+rVV10 single point in our DFT code, started from r²SCAN+rVV10's, with searches for lower electronic states, 2 runs (72 atoms): 501 to 826 s each on 16 vCPUs (AMD EPYC, Intel Xeon 6975P-C).", "single points in our DFT code, with searches for lower electronic states, by r²SCAN+rVV10 (71 atoms): 105 s on 16 vCPUs (AMD EPYC 9755).", "HSE06+rVV10 single point in our DFT code, started from r²SCAN+rVV10's, with searches for lower electronic states, 2 runs (1 to 71 atoms): 28 to 33 s each on one H200.", "r²SCAN+rVV10 relaxation of the solid metal in our DFT code (1 atoms): 9 s on 8 vCPUs (AMD EPYC)."]}